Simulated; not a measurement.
{"formula": "MnTiVSe2S2", "space_group": "Cm", "property": "altermagnetism and spin splitting", "method": {"name": "r²SCAN", "program": "dft", "known_error": "Its classing of a given order agreed with a second analysis for all 137 antiferromagnets in our tests, so it is as sure as the calculated order and structure."}, "notes": ["These values belong to the calculated collinear order, which may well not be the real one, and another order would have others.", "In the calculated order, spins are opposed in all of the Mn–V pairs at 3.06 Å and in all of the Mn–Mn pairs at 3.58 Å. The real crystal's pattern can be another.", "The remaining notes are on the crystal's structure and ground state.", "r²SCAN can choose the wrong magnetic order, or give one to a crystal that really has none."], "caution": "The crystal's structure or ground state is in some doubt; see the notes after the results.", "structure": {"cell": {"a": 13.544, "b": 3.576, "c": 6.207, "beta": 116.62}, "sites": [["Mn", "2a", 0, 0, 0], ["Ti", "2a", 0.2604, 0, 0.2179], ["V", "2a", 0.748, 0, 0.7925], ["Se", "2a", 0.3682, 0, 0.7051], ["Se", "2a", 0.6399, 0, 0.3158], ["S", "2a", 0.1303, 0, 0.8142], ["S", "2a", 0.8782, 0, 0.2145]], "relaxed_in": "r²SCAN", "starting_structure": "a calculated one from the Open Quantum Materials Database"}, "values": {"is_altermagnet": false, "largest_spin_moment_within_a_sphere_μB": 4.15}, "ground_state": {"method": "r²SCAN", "program": "dft", "energy_above_hull_meV_per_atom": 0, "magnetic_order": "antiferromagnetic"}, "notes_on_the_results": {"notes": ["It isn't an altermagnet, since a translation takes one spin's atoms to the other's, which makes the two spins' bands the same at every k-point. None of the orders that were searched is one.", "The remaining notes are on the crystal's structure and ground state.", "In its magnetic order, a distortion shifts atoms by up to 0.01 Å, which is averaged out in the structure that is given.", "Without a U, the gap in r²SCAN of a compound with moments on an open d shell can be several times too narrow."]}}